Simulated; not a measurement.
{"formula": "YCr2Si2", "space_group": "I4/mmm", "property": "plasma frequency and Fermi velocity", "method": {"name": "r²SCAN", "program": "The DFT code and BoltzTraP2 26.3.1", "known_error": "In our tests on 28 metals, its plasma frequencies missed the measured ones by 13% in the median and were mostly too high, most of all in the magnets Fe and FeSn, at 1.7 and 2.6 times the measured."}, "notes": ["BoltzTraP2 interpolated the bands from 210 irreducible k-points. The sums over the Fermi surface are at 300 K, without spin–orbit coupling. The plasma frequency is Drude's, unscreened. All electrons are taken to have one mean free path λ, which isn't calculated. Correlations that make electrons heavier are left out.", "These are the figures of the magnetic order that is given, and can change much with that order.", "The remaining notes are on the crystal's structure and ground state.", "r²SCAN can give a metal moments that are too large, or that the real one lacks, and can choose the wrong order.", "r²SCAN's large moments on Cr made several metals' volumes over 5% too large in our tests."], "structure": {"cell": {"a": 3.981, "c": 10.702}, "sites": [["Y", "2a", 0, 0, 0], ["Cr", "4d", 0, 0.5, 0.25], ["Si", "4e", 0, 0, 0.3886]], "relaxed_in": "r²SCAN", "starting_structure": "a calculated one from the Materials Project"}, "values": {"plasma_frequency_eV": 3.1, "rms_fermi_velocity_1e5_m_per_s": 3.67, "resistivity_times_mean_free_path_1e-16_ohm_m2": 20.7, "lowest_plasma_frequency_eV": 2.64, "highest_plasma_frequency_eV": 3.3, "resistivity_times_mean_free_path_along_best_axis_1e-16_ohm_m2": 18.9, "resistivity_times_mean_free_path_along_worst_axis_1e-16_ohm_m2": 25.8}, "ground_state": {"method": "r²SCAN", "program": "dft", "energy_above_hull_meV_per_atom": 0, "magnetic_order": "antiferromagnetic"}, "notes_on_the_results": {"notes": ["The plasma frequency is 3.30 eV in the ab plane and 2.64 along c, with a root mean square of 3.10. On their own k-mesh, these sums have 0.46 states per eV and atom at the Fermi level.", "The resistivity times λ is 18.9 × 10⁻¹⁶ Ω m² in the ab plane and 25.8 along c, with a harmonic mean of 20.7."]}, "run_times": {"this_property": ["r²SCAN single point with band energies (5 atoms, 972 k-points, bands at 89 k-points, spin-polarised): 25 s on 4 vCPUs (AMD EPYC).", "r²SCAN single point with band energies, 2 runs (5 atoms, 972 k-points, spin-polarised): 12 s (bands at 210 k-points) and 18 s (bands at 320 k-points) on 16 vCPUs (AMD EPYC).", "BoltzTraP2, band interpolation and Boltzmann transport, 2 runs (5 atoms, 4 bands): 5 s (89 irreducible k-points) and 5 s (210 irreducible k-points) on 4 vCPUs (AMD EPYC).", "Together these used 10 vCPU-minutes."]}}